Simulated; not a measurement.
{"formula": "Ca2ScAlS5", "space_group": "Cmc2_1", "property": "refractive index and optical absorption", "method": {"name": "r²SCAN by independent particles, moved to HSE06's gap, without excitons, local fields, phonons or spin–orbit coupling", "program": "dft", "known_error": "In our tests on 54 crystals with direct gaps over 1.2 eV, it missed the refractive index measured below the gap by 3% on average, while Abbe numbers were about a quarter too high, and absorption near the edge was often only half the measured."}, "notes": ["The onsets share the error of HSE06's gap. In our tests on 150 semiconductors to which it gave 1 to 4 eV, HSE06 missed the measured gap by 0.3 eV on average, and was up to about 1 eV too narrow in ionic ones.", "Coordinates of k are in the reciprocal axes of the conventional cell.", "The remaining notes are on the crystal's structure and ground state.", "The gap in r²SCAN is typically 20 to 30% too narrow, by our tests."], "structure": {"cell": {"a": 3.767, "b": 16.714, "c": 12.063}, "sites": [["Ca", "4a", 0, 0.1108, 0], ["Ca", "4a", 0, 0.131, 0.3512], ["Sc", "4a", 0, 0.2111, 0.6424], ["Al", "4a", 0, 0.4412, 0.2402], ["S", "4a", 0, 0.0476, 0.6347], ["S", "4a", 0, 0.2879, 0.9995], ["S", "4a", 0, 0.311, 0.2926], ["S", "4a", 0, 0.3583, 0.6694], ["S", "4a", 0, 0.4973, 0.9006]], "relaxed_in": "r²SCAN", "starting_structure": "a calculated one from the Alexandria database"}, "values": {"refractive_index_at_long_wavelengths": 2.32, "electronic_permittivity": 5.38, "refractive_index_at_589_nm": 2.43, "refractive_index_at_589_nm_by_polarisation": {"along a": 2.45, "along b": 2.42, "along c": 2.42}, "birefringence_at_long_wavelengths": 0.02, "birefringence_at_589_nm": 0.028, "abbe_number": 15, "onset_of_direct_absorption_at_1_per_μm_eV": 3.36, "onset_above_band_gap_eV": 0.49, "onset_of_direct_absorption_at_10_per_μm_eV": 4.15, "direct_absorption_at_589_nm_per_μm": 0, "efficiency_of_an_ideal_solar_cell_0.5_μm_thick_by_direct_absorption_percent": 1.9}, "ground_state": {"method": "r²SCAN", "program": "dft", "energy_above_hull_meV_per_atom": 28, "magnetic_order": "none"}, "notes_on_the_results": {"notes": ["Every transition is moved up by 0.66 eV, which makes the least direct gap 2.99 eV, as in HSE06. The band gap in HSE06 is 2.87 eV, and without phonons nothing is absorbed between the two.", "The transition across r²SCAN's least direct gap, at a point near k = (0, 0.67, 0), is forbidden or nearly so: its Kane energy 2|p|²/m is under 0.01 eV. The first transition at that point whose mean Kane energy is 1 eV or more lies 0.84 eV higher.", "Direct absorption that is under 1 per μm, but can still matter in a thick piece, begins at the least direct gap of 2.99 eV.", "Some polarisation reaches 1 per μm at 3.32 eV, and at 3.72 eV all of them do, a spread of 0.39 eV. By axis, it is first reached at 3.40 eV along a, 3.72 eV along b and 3.32 eV along c.", "Up to 10 eV, the mean ε₂, smoothed, has peaks of 6.0 at 4.6 eV and 9.8 at 6.9 eV.", "Sunlight (AM1.5G) offers 2.6 mA/cm² above the band gap of 2.87 eV, of which a film 500 nm thick on a mirror, with no reflection at its front, absorbs 0.8 by direct transitions. With only the radiative loss of a perfect absorber with that gap, a film's efficiency would be 1.9%."]}, "run_times": {"this_property": ["HSE06 single point with band energies (18 atoms, 24 k-points, bands at 3 k-points): 36 s on 16 vCPUs (AMD EPYC).", "r²SCAN single point with independent-particle optics, 2 runs (18 atoms, 81 k-points): 44 s (1 k-point for the optics, 60 empty bands) and 16 min (103 empty bands) on 4 vCPUs (AMD EPYC).", "Together these used 75 vCPU-minutes."]}}